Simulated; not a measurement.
{"formula": "Mg2ZnO3", "space_group": "P-3m1", "property": "Raman spectrum", "method": {"name": "harmonic modes at Γ, from force constants, Born charges and Raman tensors by perturbation theory in r²SCAN, with Placzek's formula for a powder's areas at 532 nm and 300 K, off resonance", "program": "The DFT code, with our own scripts for the modes, their symmetries and their areas", "known_error": "In our tests on 40 insulators, half of 110 measured Raman lines were met within 1.4%, and nine in ten within 7%; the line of largest area was the one that is measured strongest in 8 of 10 crystals (whose spectra we took from memory), and no efficiency was set against a measured one."}, "notes": ["Strongest means of largest area. Widths aren't calculated, and a narrow line may stand taller.", "Only a few kinds of bond are examined in naming a mode's motion, so it may also stretch others.", "The remaining notes are on the crystal's structure and ground state.", "The gap in r²SCAN is typically 20 to 30% too narrow, by our tests."], "caution": "Some of these results are doubtful; see the notes after them.", "structure": {"cell": {"a": 2.991, "c": 7.307}, "sites": [["Mg", "2d", "1/3", "2/3", 0.3341], ["Zn", "1a", 0, 0, 0], ["O", "1b", 0, 0, 0.5], ["O", "2d", "1/3", "2/3", 0.8283]], "relaxed_in": "r²SCAN", "starting_structure": "a calculated one from the Materials Project"}, "values": {"lines_allowed_by_symmetry": 4, "strongest_line_cm-1": 346, "strongest_line_percent_of_area": 38, "strongest_line_efficiency_1e-9_per_cm_per_sr": 16, "total_efficiency_1e-9_per_cm_per_sr": 42, "lines": [{"frequency_cm-1": 199, "symmetry": "Eg", "area_percent_of_strongest": 87, "kinetic_energy_and_motion": "Mg 58%, O 42%"}, {"frequency_cm-1": 346, "symmetry": "Eg", "area_percent_of_strongest": 100, "kinetic_energy_and_motion": "O 58%, Mg 42%; stretches Mg–O"}, {"frequency_cm-1": 411, "symmetry": "A1g", "area_percent_of_strongest": 35, "kinetic_energy_and_motion": "Mg 58%, O 42%"}, {"frequency_cm-1": 635, "symmetry": "A1g", "area_percent_of_strongest": 44, "kinetic_energy_and_motion": "O 58%, Mg 42%; stretches Mg–O"}], "optical_modes_by_where_symmetry_allows_them": {"Raman": "2A1g + 2Eg", "infrared": "3A2u + 3Eu"}, "mean_electronic_permittivity": 3.46}, "ground_state": {"method": "r²SCAN", "program": "dft", "energy_above_hull_meV_per_atom": 34, "magnetic_order": "none"}, "notes_on_the_results": {"notes": ["The line at 199 cm⁻¹ is 87% as strong as the strongest, so a small error could make them change places.", "For the three strongest lines, the sites with at least 15% of the kinetic energy are: O2 (58%) and Mg (42%) in the Eg line at 346 cm⁻¹; Mg (58%) and O2 (42%) in the Eg line at 199 cm⁻¹; O2 (58%) and Mg (42%) in the A1g line at 635 cm⁻¹. An element's sites are numbered in the structure's order.", "A separate calculation of its harmonic spectrum, by frozen waves, found no imaginary mode at its own wavevectors.", "The remaining notes are on the crystal's structure and ground state.", "Learned potentials relaxed some other structures of this formula and put them higher, and DFT didn't calculate them, so one may still be lower."]}, "run_times": {"this_property": ["r²SCAN DFPT Γ-point phonons, permittivity and Born charges with their ground state (6 atoms, 243 k-points, further k-points of its own for the field's response): 12 s on 4 vCPUs (AMD EPYC 9R45).", "r²SCAN DFPT Raman tensors and χ⁽²⁾ with their ground state (6 atoms, 108 k-points, 256-point k-mesh for the density and further k-points of its own for the field's response): 10 s on 16 vCPUs (AMD EPYC).", "Together these used 3.5 vCPU-minutes."]}}